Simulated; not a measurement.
{"series": "Zr(CH3O)(MeCp)2(CH3)* → Zr(CH3O)(MeCp)2(CH2)* + H* (MeCp is methylcyclopentadienyl, C6H7), on the clean faces of conductors", "what_changes": "the face", "about": "These values are gathered from the members' own records, and the series may have further members that aren't given here. A pair of members is compared in the methods that have both. The methods disagree on it if two put it in opposite orders, each by more than any stated margin, and it's otherwise too close to tell if one is within that margin. Signs are counted likewise. A percentage is null where the mean size is within the margin. Agreement between methods doesn't show that they're right.", "quantities": [{"quantity": "the reaction's energy, in eV", "methods_and_checks": ["Plane-wave PAW DFT. rev-vdW-DF2 made the structures and vibrations, from starts that learned potentials proposed, and r²SCAN+rVV10, optB88-vdW and RPBE are single points on those structures. optB88-vdW is close kin to rev-vdW-DF2, so their agreement shows little, and RPBE has no dispersion, so it binds large fragments too weakly. A star marks what is adsorbed. Each fragment is alone in its cell on a clean face, where a film that grows is crowded and rough. Energies are electronic, with no zero-point energy unless they say so. Against 9 binding energies of H, O and small molecules on Ru, Rh and Ir, derived from measurements, the mean absolute error was 0.33 eV (29% of the mean size) in rev-vdW-DF2, 0.49 (43%) in r²SCAN+rVV10, 0.33 (29%) in optB88-vdW and 0.29 (25%) in RPBE. In rev-vdW-DF2, all of them were too strong. RPBE's error is mostly that of NH₃ and two alkanes, which it binds too weakly or not at all. In rev-vdW-DF2, 7 differences between them of over 0.2 eV (0.61 on average) were 25% off, and 100% had the right sign. So rev-vdW-DF2 missed our pass mark (0.2 eV and 25%, with differences under 50% off and 85% right in sign). Trends between faces are barely tested. No measured case had a halogen, a precursor or a large ligand, or was on Mo or a compound. In all 26 whole reactions that were checked against tabulated enthalpies (of metal halides, carbonyls and RuO₄), all four methods put the way from the gaseous precursor to the film too far uphill, by a mean 1.6 to 1.9 eV a molecule (47% to 57% of the mean size). Their spread doesn't show this error, and how it's shared among the steps is unknown."], "members": [{"member": "D0₂₃-ZrAl₃(110)", "note": "Zr(CH3O)(MeCp)2(CH3)* is taken as it lands from the gas, with no full bond from its Zr to the slab. A form with one may be much lower, and may be the one in which it lands on another face.", "rev-vdW-DF2": -0.68, "r²SCAN+rVV10": -0.76, "optB88-vdW": -0.64, "RPBE": -0.36}, {"member": "ZrSi₂(021)", "note": "Zr(CH3O)(MeCp)2(CH3)* is taken as it lands from the gas, with no full bond from its Zr to the slab. A form with one may be much lower, and may be the one in which it lands on another face.", "rev-vdW-DF2": -0.82, "r²SCAN+rVV10": -0.86, "optB88-vdW": -0.86, "RPBE": -0.5}], "agreement": {"margin": 0.05, "all methods but RPBE": {"on_each_member's_sign": {"agree": 2, "disagree": 0}, "on_each_pair's_order": {"agree": 1, "disagree": 0}}, "all methods": {"on_each_member's_sign": {"agree": 2, "disagree": 0}, "on_each_pair's_order": {"agree": 1, "disagree": 0}}, "r²SCAN+rVV10 against rev-vdW-DF2": {"on_each_member's_sign": {"agree": 2, "disagree": 0}, "on_each_pair's_order": {"agree": 1, "disagree": 0}, "mean_difference": -0.06, "mean_absolute_difference_as_percent_of_the_mean_size": 8.0, "mean_absolute_difference_in_changes_between_members_as_percent_of_their_mean_size": 28.6}, "optB88-vdW against rev-vdW-DF2": {"on_each_member's_sign": {"agree": 2, "disagree": 0}, "on_each_pair's_order": {"agree": 1, "disagree": 0}, "mean_difference": 0.0, "mean_absolute_difference_as_percent_of_the_mean_size": 5.3, "mean_absolute_difference_in_changes_between_members_as_percent_of_their_mean_size": 57.1}, "RPBE against rev-vdW-DF2": {"on_each_member's_sign": {"agree": 2, "disagree": 0}, "on_each_pair's_order": {"agree": 1, "disagree": 0}, "mean_difference": 0.32, "mean_absolute_difference_as_percent_of_the_mean_size": 42.7, "mean_absolute_difference_in_changes_between_members_as_percent_of_their_mean_size": 0.0}}}, {"quantity": "the barrier, as the rise from the reactants to the highest of them, the top and the products, in eV", "methods_and_checks": ["Plane-wave PAW DFT. rev-vdW-DF2 made the structures and vibrations, from starts that learned potentials proposed, and r²SCAN+rVV10, optB88-vdW and RPBE are single points on those structures. optB88-vdW is close kin to rev-vdW-DF2, so their agreement shows little, and RPBE has no dispersion, so it binds large fragments too weakly. A star marks what is adsorbed. Each fragment is alone in its cell on a clean face, where a film that grows is crowded and rough. Energies are electronic, with no zero-point energy unless they say so. Against 15 barriers of small molecules on Ru, Rh, Ir and NiAl, derived from measurements (three are those of functionals that match molecular beams, one of them RPBE), the mean absolute error was 0.41 eV (46% of the mean size) in rev-vdW-DF2, 0.50 (55%) in r²SCAN+rVV10, 0.35 (39%) in optB88-vdW and 0.16 (18%) in RPBE. On average rev-vdW-DF2 put the 7 from the gas 0.56 eV (77%) too low, the 5 splittings on the surface 0.29 eV (31%) too low and the 3 recombinations 0.28 eV (22%) too high. In rev-vdW-DF2, 29 differences between them of over 0.2 eV (0.87 on average) were 58% off, and 86% had the right sign. So rev-vdW-DF2 missed our pass mark (0.2 eV and 25%, with differences under 50% off and 85% right in sign). RPBE met it. Trends between faces are barely tested. No measured case had a halogen, a precursor or a large ligand, or was on Mo or a silicide. In all 26 whole reactions that were checked against tabulated enthalpies (of metal halides, carbonyls and RuO₄), all four methods put the way from the gaseous precursor to the film too far uphill, by a mean 1.6 to 1.9 eV a molecule (47% to 57% of the mean size). Their spread doesn't show this error, and how it's shared among the steps is unknown."], "members": [{"member": "D0₂₃-ZrAl₃(110)", "note": "Zr(CH3O)(MeCp)2(CH3)* is taken as it lands from the gas, with no full bond from its Zr to the slab. A form with one may be much lower, and may be the one in which it lands on another face.", "rev-vdW-DF2": 0.66, "r²SCAN+rVV10": 0.71, "optB88-vdW": 0.72, "RPBE": 0.89}, {"member": "ZrSi₂(021)", "note": "Zr(CH3O)(MeCp)2(CH3)* is taken as it lands from the gas, with no full bond from its Zr to the slab. A form with one may be much lower, and may be the one in which it lands on another face.", "rev-vdW-DF2": 0.75, "r²SCAN+rVV10": 0.85, "optB88-vdW": 0.77, "RPBE": 1.01}], "agreement": {"margin": 0.05, "all methods but RPBE": {"on_each_member's_sign": {"agree": 2, "disagree": 0}, "on_each_pair's_order": {"agree": 0, "disagree": 0, "too_close_to_tell": 1}}, "all methods": {"on_each_member's_sign": {"agree": 2, "disagree": 0}, "on_each_pair's_order": {"agree": 0, "disagree": 0, "too_close_to_tell": 1}}, "r²SCAN+rVV10 against rev-vdW-DF2": {"on_each_member's_sign": {"agree": 2, "disagree": 0}, "on_each_pair's_order": {"agree": 1, "disagree": 0}, "mean_difference": 0.075, "mean_absolute_difference_as_percent_of_the_mean_size": 10.6, "mean_absolute_difference_in_changes_between_members_as_percent_of_their_mean_size": 55.6}, "optB88-vdW against rev-vdW-DF2": {"on_each_member's_sign": {"agree": 2, "disagree": 0}, "on_each_pair's_order": {"agree": 0, "disagree": 0, "too_close_to_tell": 1}, "mean_difference": 0.04, "mean_absolute_difference_as_percent_of_the_mean_size": 5.7, "mean_absolute_difference_in_changes_between_members_as_percent_of_their_mean_size": 44.4}, "RPBE against rev-vdW-DF2": {"on_each_member's_sign": {"agree": 2, "disagree": 0}, "on_each_pair's_order": {"agree": 1, "disagree": 0}, "mean_difference": 0.245, "mean_absolute_difference_as_percent_of_the_mean_size": 34.8, "mean_absolute_difference_in_changes_between_members_as_percent_of_their_mean_size": 33.3}}}]}